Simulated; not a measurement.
{"formula": "La2FeIr3As4", "space_group": "P-4m2", "property": "electric field gradients and quadrupole couplings", "method": {"name": "r²SCAN", "program": "dft", "known_error": "These runs use the DFT code's usual PAW data, as the ground state did."}, "notes": ["The gradients are for atoms at rest. Vzz is the tensor's principal value of largest size. A coupling is the size of eQVzz/h, for the isotope's tabulated quadrupole moment Q (Stone, IAEA, INDC(NDS)-0833, 2021). A site's number counts its element's sites in the structure's order.", "Spin–orbit coupling is left out, which can move the gradients at and beside Ir. In our tests it moved some heavy elements' by next to nothing, and Bi's in Bi₂Se₃ by over half.", "The gradients are those of the magnetic state, whose order, uneven filling of the orbitals or slight distortion can give a site a gradient or an asymmetry that the structure's symmetry forbids. Where it makes a site's atoms differ, the largest is given. An NQR line leaves out the hyperfine field of that order, which would split it.", "The remaining notes are on the crystal's structure and ground state.", "r²SCAN puts the magnetic metals Cr, Fe and Co too low in energy beside many of their compounds, so one that has been made can seem unstable, most of all where that element is among its competing phases.", "r²SCAN can give a metal moments that are too large, or that the real one lacks, and can choose the wrong order."], "caution": "Some of these results are doubtful; see the notes after them.", "values": {"sites": {"La": {"Vzz_1e21_V_per_m2": 2.34, "asymmetry": 0.41, "isotope": "139La", "quadrupole_coupling_size_MHz": 11.7, "highest_NQR_line_MHz": 2.46}, "Fe": {"Vzz_1e21_V_per_m2": -3.76, "asymmetry": 0.0}, "Ir1": {"Vzz_1e21_V_per_m2": -2.73, "asymmetry": 0.0, "Vzz_axis": "along c", "isotope": "191Ir", "quadrupole_coupling_size_MHz": 53.9, "highest_NQR_line_MHz": 26.9}, "Ir2": {"Vzz_1e21_V_per_m2": -6.08, "asymmetry": 0.38, "Vzz_axis": "along c (towards a neighbouring As)", "isotope": "191Ir", "quadrupole_coupling_size_MHz": 120, "highest_NQR_line_MHz": 61.4}, "As1": {"Vzz_1e21_V_per_m2": -6.48, "asymmetry": 0.0, "isotope": "75As", "quadrupole_coupling_size_MHz": 48.7, "highest_NQR_line_MHz": 24.4}, "As2": {"Vzz_1e21_V_per_m2": -6.36, "asymmetry": 0.0, "isotope": "75As", "quadrupole_coupling_size_MHz": 47.9, "highest_NQR_line_MHz": 23.9}, "As3": {"Vzz_1e21_V_per_m2": -2.15, "asymmetry": 0.49, "isotope": "75As", "quadrupole_coupling_size_MHz": 16.2, "highest_NQR_line_MHz": 8.41}}}, "structure": {"cell": {"a": 4.368, "c": 9.831}, "sites": [["La", "2g", 0, 0.5, 0.2566], ["Fe", "1a", 0, 0, 0], ["Ir", "1b", 0.5, 0.5, 0], ["Ir", "2g", 0, 0.5, 0.6151], ["As", "1c", 0.5, 0.5, 0.5], ["As", "1d", 0, 0, 0.5], ["As", "2g", 0, 0.5, 0.8705]], "relaxed_in": "r²SCAN", "starting_structure": "a calculated one from the Alexandria database"}, "ground_state": {"method": "r²SCAN", "program": "dft", "energy_above_hull_meV_per_atom": 100, "magnetic_order": "antiferromagnetic"}, "notes_on_the_results": {"notes": ["By Löwdin's projections in the DFT code, Ir1's d orbitals hold 8.18 electrons, and dxy + dx²−y² − (dxz + dyz)/2 − dz² is −0.14, with z along the axis of Vzz; Ir2's d orbitals hold 8.08 electrons, and dxy + dx²−y² − (dxz + dyz)/2 − dz² is −0.15, with z along the axis of Vzz. These counts move charge from anions to cations, so they compare only between sites with like neighbours, and to about 0.03 electron. A positive imbalance makes Vzz more positive, but uneven p orbitals, which aren't counted, often outweigh it.", "The gradient at Ir1 and Ir2 is less sure than the known error says.", "At La, Fe, As1, As2 and As3, a coarser mesh of k-points may change the gradient by up to a quarter, or by 0.04 × 10²¹ V/m² where it is small."]}, "run_times": {"this_property": ["r²SCAN single point with electric field gradients (20 atoms, 512 k-points, spin-polarised): 7.0 min on 16 vCPUs (Intel Xeon).", "r²SCAN single point with electric field gradients on a coarser k-mesh as a check (20 atoms, 243 k-points, spin-polarised): 8.5 min on 4 vCPUs (Intel Xeon).", "r²SCAN single point (20 atoms, 243 k-points, spin-polarised): 64 s on 16 vCPUs (AMD EPYC).", "Together these used 2.7 vCPU-hours."]}}